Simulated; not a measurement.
{"formula": "CaAg2Ga2", "space_group": "P4/nmm", "property": "relaxed structure and formation energy", "method": {"name": "r²SCAN", "program": "dft", "known_error": "On alloys and other crystals with few anions or none in our tests, it missed measured formation enthalpies by 0.05 eV per atom and volumes by 1.5% on average. Its competing phases and elements may have used any of our builds. Put on one zero, their energies agreed within 0.13 meV per atom in nine of ten, but about one magnetic run in fifty ended in another state."}, "notes": ["A learned potential took the relaxation's first steps, and DFT finished it. No distortion of lower symmetry was looked for, except any that an order of spins or orbitals brings, so the crystal may be unstable against one.", "The hull is built from a list of measured and predicted phases of these elements, in the same method. Most of those were relaxed by a learned potential and then loosely by DFT, which in a few left the potential's cell as it was.", "In our tests the cohesive energies of 22 transition metals missed by 0.4 eV per atom on average, and a compound carries its elements' errors in proportion.", "The states at the Fermi level are averaged over about 0.1 eV.", "A label such as Ag1 counts that element's sites, in the structure's order.", "The formation energy is relative to fcc Ca, fcc Ag and α-Ga.", "Our list of phases has no other structure of this formula, so none was compared."], "values": {"formation_energy_eV_per_atom": -0.285, "energy_above_hull_meV_per_atom": 76, "cohesive_energy_eV_per_atom": 2.98, "band_gap_eV": 0.0, "states_at_fermi_level_per_eV_per_atom": 0.44, "unenhanced_sommerfeld_coefficient_mJ_per_K2_per_mol_of_atoms": 1.04, "density_g_per_cm3": 6.4, "volume_Å3_per_atom": 20.5, "magnetic_order": "none", "dimensions_of_bonding": 3, "is_polar": false, "nearest_neighbours_Å": {"Ag–Ga": 2.53, "Ca–Ag": 3.27}, "neighbours": {"Ca": "8 Ag (4 at 3.27 and 4 at 3.53 Å) and 8 Ga (4 at 3.29 and 4 at 3.51 Å)", "Ag1": "4 Ga at 2.63 Å, 4 Ag at 3.03 Å and 4 Ca at 3.53 Å [distorted cuboctahedron]", "Ag2": "5 Ga (1 at 2.53 and 4 at 2.64 Å) and 4 Ca at 3.27 Å", "Ga1": "4 Ag at 2.64 Å, 4 Ga at 3.03 Å and 4 Ca at 3.51 Å [distorted cuboctahedron]", "Ga2": "5 Ag (1 at 2.53 and 4 at 2.63 Å) and 4 Ca at 3.29 Å"}, "lowest_mixture_of_other_formulas": [{"formula": "CaGa2", "space_group": "P6_3/mmc", "share_of_atoms": 0.6, "formation_energy_eV_per_atom": -0.601, "structure_is_from": "the Materials Project"}, {"formula": "Ag", "share_of_atoms": 0.4}], "energy_above_that_mixture_meV_per_atom": 76}, "structure": {"origin_choice": 2, "cell": {"a": 4.282, "c": 11.179}, "sites": [["Ca", "2c", 0.25, 0.25, 0.2507], ["Ag", "2a", 0.75, 0.25, 0], ["Ag", "2c", 0.25, 0.25, 0.6378], ["Ga", "2b", 0.75, 0.25, 0.5], ["Ga", "2c", 0.25, 0.25, 0.8641]], "relaxed_in": "r²SCAN", "before_relaxation": {"source": "a calculated one from the Alexandria database", "space_group": "P4/nmm", "origin_choice": 2, "cell": {"a": 4.255, "c": 11.66}, "sites": [["Ca", "2c", 0.25, 0.25, 0.2501], ["Ag", "2a", 0.75, 0.25, 0], ["Ag", "2c", 0.25, 0.25, 0.6416], ["Ga", "2b", 0.75, 0.25, 0.5], ["Ga", "2c", 0.25, 0.25, 0.8611]]}}, "notes_on_the_results": {"notes": ["No lower state came from starting with parallel spins."]}, "run_times": {"relaxation_and_ground_state": ["The learned potential PET-MAD, first guess at the structure, which DFT may not use (10 atoms): 14 s on 4 vCPUs (AMD EPYC).", "r²SCAN single point, 5 runs (10 atoms): from 11 s (144 k-points, light settings) to 22 s (384 k-points) on 4 vCPUs (Intel Xeon), summing to 85 s.", "r²SCAN relaxation, 2 runs (10 atoms, 5 steps): 10 s (196 k-points) and 19 s (384 k-points) on 16 vCPUs (Intel Xeon).", "r²SCAN single point with band energies (10 atoms, 256 k-points, bands at 121 k-points): 12 s on 16 vCPUs (Intel Xeon).", "Together these used 18 vCPU-minutes."]}}